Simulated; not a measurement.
{"formula": "InGaN2", "space_group": "Pmc2_1", "property": "point defect", "of": {"defect": "Mg on Ga's site"}, "method": {"name": "r²SCAN supercell at one k-point, searched from several starting structures in PBEsol, relaxed in VASP, given its energies by single points in our DFT code, corrected for its size, and set against HSE06's band edges", "program": "VASP 6.6.1 for the supercells' structures, with our DFT code for their energies, our DFT code for the band edges and the permittivity, and pydefect 0.10.1 for the correction", "known_error": "Twenty-four acceptors' levels were 0.26 eV from measured ones on average, and mostly too deep; formation energies were 0.5 eV off for Schottky and Frenkel pairs, nearly all in halides, and a like calculation of neutral oxygen vacancies was 0.8 eV off. All those tests but the oxygen vacancies' had VASP's energies for the supercells, and not our DFT code's. The cells weren't relaxed again in our DFT code, which would usually change the energies only slightly."}, "notes": ["Charges from +1 to −1 were calculated, in a supercell of 64 atoms whose images lie 10.4 Å apart. There, at one mean-value k-point, away from Γ, VASP relaxed eight defect structures with PBEsol, and then, with r²SCAN, the best at each charge that the defect held. A relaxation stops, often at its first step in the second functional, once it is predicted to gain under 4 meV more in the first or 8 meV in the second, and that gain is counted. One that runs out of steps may have up to 50 meV left. The size correction (after Kumagai and Oba) uses a static permittivity of 11.2 to 12.4 by axis.", "Only the nearest neighbours are listed, so longer bonds may be left out."], "caution": "Some of these results are doubtful; see the notes after them.", "values": {"host_band_gap_eV": 1.59, "stable_charges": null, "transition_levels": [{"charges": "0/-1", "above_valence_band_eV": null, "below_conduction_band_eV": null}], "formation_energy_with_fermi_level_at_valence_band_top_eV": {"0": 1.76, "-1": 1.81}, "formation_energy_with_fermi_level_in_mid_gap_eV": 1.02, "growth_for_these_energies": {"chemical_potentials_from_elements_at_0_K_eV": {"Mg": -1.4, "Ga": -1.11}, "in_equilibrium_with": ["the phases into which the crystal would decompose, in its place", "elemental In", "solid GaN from the Materials Project", "solid Mg₃N₂ from the Materials Project"]}}, "structure": {"cell": {"a": 3.344, "b": 5.855, "c": 5.452}, "sites": [["In", "2a", 0, 0.1736, 0], ["Ga", "2b", 0.5, 0.3394, 0.499], ["N", "2a", 0, 0.1838, 0.6014], ["N", "2b", 0.5, 0.3573, 0.1423]], "relaxed_in": "r²SCAN", "starting_structure": "an ordered model of a disordered alloy, made by putting other elements into a structure from the Materials Project or the Crystallography Open Database and relaxing it with the learned potential PET-OMat"}, "ground_state": {"method": "r²SCAN", "program": "our DFT code", "energy_above_hull_meV_per_atom": 33, "magnetic_order": "none"}, "notes_on_the_results": {"notes": ["Aligned by the mean electrostatic potential, HSE06's valence-band top lies 0.52 eV below r²SCAN's, and its conduction-band bottom 0.21 eV above r²SCAN's, whose gap is 0.86 eV with the supercell's settings. Unless it is said below, a deep level stays put while those edges move, so its depth changes by that edge's shift.", "The formation energies and levels are from single points in our DFT code with r²SCAN, at the same k-point, on the structures that VASP relaxed: the perfect cell's and the defect's at charges of +1, 0 and −1. The elements' energies are our DFT code's too, as the chemical potentials are. The structures, the spins, the orbitals that decide which states count and the band masses are VASP's. So are r²SCAN's own gap and band edges above.", "At a charge of −1, it has 4 N at 2.03 to 2.08 Å, where Ga had 4 N at 1.94 to 1.98 Å.", "By these energies the crystal can't form from N₂ at 1000 K and 1 bar (−1.03 eV for N), so, of the growths that its competing phases allow, the one that needs the least of that gas is taken, whether or not it is the best. These energies put the crystal 33 meV per atom above its competing phases of other formulas, so it is taken as level with them, which narrows the chemical potentials' range or fixes them.", "With two or more holes, this defect may have a lower structure than the search found, since the atoms around it can then bond or move in more ways than were tried. So the values that this is likeliest to change aren't given, and the others are for the structures that were found.", "The remaining notes are on the crystal's structure and ground state.", "At its size, the gap in r²SCAN is typically 20 to 40% too narrow, by our tests, and can be under half the real one."]}, "run_times": {"this_property": ["Our DFT code, r²SCAN single point, 5 runs: from 5 s (8 atoms, 90 k-points) to 45 s (64 atoms, 1 k-point, spin-polarised) on 4 vCPUs, summing to 1.9 min.", "Our DFT code, HSE06 single point (8 atoms, 160 k-points): 19 s on 16 vCPUs (AMD EPYC).", "Our DFT code, r²SCAN single point with band energies (8 atoms, 250 k-points, bands at 4 k-points): 8 s on 4 vCPUs (AMD EPYC).", "Our DFT code, r²SCAN DFPT Γ-point phonons, permittivity and Born charges with their ground state (8 atoms, 224 k-points, further k-points of its own for the field's response): 33 s on 16 vCPUs (AMD EPYC).", "pydefect, finite-size charge corrections, 9 runs: 2 to 3 s each on 4 vCPUs (AMD EPYC), summing to 23 s.", "Its runs, timed or not, include those on the perfect crystal, and any on an element, but not those behind its hull of competing phases."]}}